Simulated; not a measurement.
{"formula": "InAsF6", "space_group": "R-3", "property": "Bader charges", "method": {"name": "r²SCAN, with Bader's analysis of the density", "program": "our DFT code", "known_error": "In our tests on over 100 crystals, our DFT code's and VASP's mean charges of an element differed by 0.01 e in the median, and by about 0.3 e at most, in perchlorates, where our DFT code's match a calculation with all the electrons."}, "notes": ["A Bader charge is not an oxidation state: in a salt it's usually smaller, and in an alloy it also counts how the atoms share the space.", "Our own script averages the atoms' charges, and gives any maximum of the density on a bond between two like atoms of a non-metal or metalloid to those atoms.", "The remaining notes are on the crystal's structure and ground state.", "The gap of a halide in r²SCAN is typically 25 to 35% too narrow, by our tests."], "structure": {"cell": {"a": 7.447, "c": 7.561}, "sites": [["In", "3a", 0, 0, 0], ["As", "3b", 0, 0, 0.5], ["F", "18f", 0.0593, 0.2128, 0.6344]], "relaxed_in": "r²SCAN", "starting_structure": "a calculated one from the Materials Project"}, "values": {"mean_charges_e": {"In": 1.01, "As": 3.25, "F": -0.71}, "mean_basin_volumes_Å3": {"In": 28.1, "As": 5.0, "F": 14.6}}, "ground_state": {"method": "r²SCAN", "program": "our DFT code", "energy_above_hull_meV_per_atom": 279, "magnetic_order": "none"}, "run_times": {"this_property": ["Our DFT code, r²SCAN single point with Bader charges (8 atoms, 320 k-points): 9 s on 4 vCPUs (AMD EPYC)."]}}